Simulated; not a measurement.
{"formula": "Na2HfSi2O7", "space_group": "P-1", "property": "point defect", "of": {"defect": "Hf on Si's site", "site": ["Si", "2i", 0.1867, 0.5606, 0.6643]}, "method": {"name": "DD-RSH-CAM supercell at one k-point, with the atoms held where r²SCAN left them after a search in PBEsol, and corrected for its size", "program": "VASP 6.6.1, with our DFT code for the band gap and the permittivities, and pydefect 0.10.1 for the correction"}, "notes": ["Where Hf has a partly filled d or f shell, its levels are less sure, since its structures and spins come from semilocal functionals, and a hybrid too can misplace such a shell.", "An electron that might trap itself beside it wasn't sought. This Hf has no valence electron left to give once the defect's charge is 0, so at +2 the further holes are on the host's atoms. Only the nearest neighbours are listed, so longer bonds may be left out.", "The remaining notes are on the crystal's structure and ground state.", "The gap in r²SCAN is typically 20 to 30% too narrow, by our tests."], "caution": "Some of these results are doubtful; see the notes after them.", "structure": {"cell": {"a": 5.43, "b": 6.558, "c": 8.839, "alpha": 70.98, "beta": 87.72, "gamma": 86.04}, "sites": [["Na", "2i", 0.2399, 0.3875, 0.1057], ["Na", "2i", 0.2604, 0.1539, 0.5072], ["Hf", "2i", 0.2783, 0.7925, 0.2725], ["Si", "2i", 0.1867, 0.5606, 0.6643], ["Si", "2i", 0.2737, 0.8516, 0.8549], ["O", "2i", 0.0363, 0.0092, 0.7863], ["O", "2i", 0.0978, 0.5062, 0.326], ["O", "2i", 0.2196, 0.6139, 0.8348], ["O", "2i", 0.2167, 0.7804, 0.5138], ["O", "2i", 0.3218, 0.7849, 0.0438], ["O", "2i", 0.3879, 0.3713, 0.6627], ["O", "2i", 0.4738, 0.0701, 0.2463]], "relaxed_in": "r²SCAN", "starting_structure": "a calculated one from the Materials Cloud three-dimensional crystals database, as copied in the data set Massive Atomic Diversity"}, "values": {"host_band_gap_eV": 8.79, "stable_charges": [2, 1, 0, -1, -2], "transition_levels": [{"charges": "+2/+1", "above_valence_band_eV": 1.89, "below_conduction_band_eV": 6.9}, {"charges": "+1/0", "above_valence_band_eV": 2.32, "below_conduction_band_eV": 6.47}, {"charges": "0/-1", "above_valence_band_eV": 8.17, "below_conduction_band_eV": 0.62}, {"charges": "-1/-2", "above_valence_band_eV": 8.23, "below_conduction_band_eV": 0.56}]}, "ground_state": {"method": "r²SCAN", "program": "our DFT code", "energy_above_hull_meV_per_atom": 0, "magnetic_order": "none"}, "notes_on_the_results": {"notes": ["Charges from +2 to −2 were calculated, in a supercell of 96 atoms whose images lie 10.6 Å apart. There, at one mean-value k-point, away from Γ, VASP relaxed 19 defect structures with PBEsol, and then, with r²SCAN, the best at each charge that the defect held. A relaxation stops, often at its first step in the second functional, once it is predicted to gain under 4 meV more in the first or 8 meV in the second, and that gain is counted. One that runs out of steps may have up to 50 meV left. The size correction (after Kumagai and Oba) uses a static permittivity of 8.0 to 12.0 by axis. Of two sites it is on the one that is lowest at a charge of 0, by 0.34 eV in PBEsol. Its other charges were started only there, and on another site its levels may differ.", "VASP then ran DD-RSH-CAM on six of the defect's structures and on the perfect cell, with the atoms held. Those are the states that were stable in r²SCAN or might become so, with any other spin that lay lowest in PBEsol but that neither of the two could hold, and the hybrid hasn't tested any other charge. The valence-band top is the perfect cell's highest level, moved by r²SCAN's step from its k-point to the true top, and the gap of 8.8 eV is DD-RSH-CAM's by our DFT code. These values leave out spin–orbit coupling, which hardly changes the ground state's gap. DD-RSH-CAM's share of exact exchange falls from 100% at short range to 35% at long range, which is the inverse of the crystal's electronic permittivity, and is half way between at 0.3 Å. Where a band edge is made of d levels whose shell isn't full, DD-RSH-CAM's gap can be far too wide: by 1 to 3 eV in the monoxides from MnO to NiO (Liu et al., 2020, J. Phys.: Condens. Matter 32, 015502). In our tests it is 0.7 eV too wide in TiO₂, whose shell is empty, and in LiCoO₂, whose cobalt has no moment, it is 6.5 eV where HSE06 gives 4.2.", "As the Fermi level rises through the gap, the defect's charge goes from +2 to +1, then 0, then −1, then −2. (+2/+1) lies 1.89 eV above the valence-band top and 6.90 eV below the conduction-band bottom. (+1/0) lies 2.32 eV above the valence-band top and 6.47 eV below the conduction-band bottom. (0/−1) lies 8.17 eV above the valence-band top and 0.62 eV below the conduction-band bottom. (−1/−2) lies 8.23 eV above the valence-band top and 0.56 eV below the conduction-band bottom.", "Counting from the valence-band top, the study from r²SCAN's energies, in HSE06's gap of 6.5 eV, has (+1/0) at 1.23 eV; (0/−1) at 6.26 eV; (−1/−2) at 6.46 eV. That puts (+1/0) 5.25 eV, (0/−1) 0.22 eV and (−1/−2) 0.02 eV below HSE06's conduction-band bottom. That study's energy at a charge of +1 isn't plain r²SCAN's, whose self-interaction tends to spread a carrier. The trapped hole's energy is taken from its orbital, as calculated in the same structure without that carrier.", "At a charge of 0, it has 4 O at 1.89 to 1.99 Å, where Si had 4 O at 1.60 to 1.67 Å. At a charge of −1, with one unpaired electron and 80% of the atoms' spin on two Hf, it has 4 O at 1.93 to 2.01 Å, where Si had 4 O at 1.60 to 1.67 Å, and lies 0.3 Å off the site, and one O atom has moved 0.7 Å away from the defect's site. At a charge of +1, with one unpaired electron and 77% of the atoms' spin on one O, it has 4 O at 1.89 to 1.99 Å, where Si had 4 O at 1.60 to 1.67 Å, and lies 0.3 Å off the site. At a charge of −2, it has 4 O at 1.95 to 2.03 Å, where Si had 4 O at 1.60 to 1.67 Å, and lies 0.3 Å off the site, and one O atom has moved 0.9 Å away from the defect's site. At a charge of +2, it has 5 O at 1.88 to 2.10 Å, where Si had 4 O at 1.60 to 1.67 Å, and lies 0.8 Å off the site, and one Na atom has moved 1.6 Å away from the defect's site, and two O have formed a bond of 1.51 Å.", "At a charge of +1, DD-RSH-CAM leaves a force of 1.4 eV/Å, net of any in the perfect cell, on an atom, so that state might gain up to some tenths of an eV by relaxing. With self-interaction taken out, the study in r²SCAN traps a hole 1.23 eV from the valence-band top, at a charge of +1. Methods can differ by half an eV or more on such a carrier, even on one structure.", "The charge −1 is stable by only 0.03 eV, which is within this method's error, so it may not be stable at all. In the study in r²SCAN, the last hole at a charge of +2 is bound hardly more deeply, if at all, than one that traps itself in the perfect crystal, which gains 1.02 eV with its self-interaction avoided. So it may belong or pass to the host, and that charge may not be stable. In the study in r²SCAN, the last electron at a charge of −1 and −2 is bound hardly more deeply, if at all, than one that traps itself in the perfect crystal, which gains perhaps 0.18 eV with its self-interaction avoided. So it may belong or pass to the host, and those charges may not be stable."], "on_the_method": {"known_error": "This sort of defect wasn't checked systematically, but donors' levels deeper than 0.1 eV were 0.4 eV from measured ones on average, and anion vacancies' 0.2 eV."}}, "run_times": {"this_property": ["Our DFT code, r²SCAN DFPT permittivity and Born charges with their ground state (24 atoms, 45 k-points, further k-points of its own for the field's response): 23 s on 16 vCPUs (AMD EPYC).", "Our DFT code, RPA@r²SCAN dielectric matrix at one q-point with its ground state (24 atoms, 2 k-points, 1,238 empty bands, 150 eV screening cutoff): 56 s on 16 vCPUs (Intel Xeon).", "Our DFT code, DD-RSH-CAM single point (24 atoms, 18 k-points): 1.9 min on 16 vCPUs (Intel Xeon).", "Our DFT code, r²SCAN single point (24 atoms, 45 k-points): 7 s on 16 vCPUs (AMD EPYC).", "Our DFT code, HSE06 single point (24 atoms, 18 k-points): 53 s on 16 vCPUs (AMD EPYC).", "Our DFT code, r²SCAN single point with band energies (24 atoms, 72 k-points, bands at 4 k-points): 9 s on 16 vCPUs (AMD EPYC).", "Our DFT code, r²SCAN DFPT Γ-point phonons, permittivity and Born charges with their ground state (24 atoms, 45 k-points, further k-points of its own for the field's response): 70 s on 16 vCPUs (AMD EPYC).", "pydefect, finite-size charge corrections, 29 runs: 2 to 8 s each on 4 vCPUs, summing to 82 s.", "Its runs, timed or not, include those on the perfect crystal, and the semilocal search for the defect's structures."]}}